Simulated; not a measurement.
{"material": "amorphous Ti₆₇N₁₇Zn₁₆", "family": "amorphous metals", "design": {"base": "Ti", "second": "N", "second_percent": 17, "third": "Zn", "third_percent": 16, "fourth": null, "fourth_percent": 0}, "nominal_atomic_percent": {"N": 17.0, "Ti": 67.0, "Zn": 16.0}, "method": "One cell of this glass, which learned potentials quenched from the melt and DFT then relaxed. One cell's values scatter about the glass's. Where there is nitrogen, springs keep its atoms from pairing while a cell is hot, so a real melt might lose that nitrogen as gas. So fast a quench leaves more disorder than a real glass has, and the composition may really crystallise or unmix. VASP then calculated the cells in r²SCAN at one k-point, without spin. A cell counts as relaxed if no force is over 0.15 eV/Å. For the moduli, our DFT code relaxed the atoms of this cell further, to a tolerance of 0.01 eV/Å, in r²SCAN at one k-point, at VASP's volume and with spin treated as in VASP. No atom moved by more than 0.03 Å. Our DFT code then relaxed the atoms again under each of six strains, at ±1%. A cell gives no moduli if an atom then moves by over 0.15 Å. One k-point is coarse for a metal, so a finer mesh could move the moduli either way. The moduli are Voigt's averages, an upper bound. Neighbours are counted within the mean of their solid-angle shells (but within 0.4 Å of the sum of their covalent radii for a pair with N), and their means are over the atoms. The mean bond length averages each kind of bond's median. The formation energy is from the elements' crystals and molecules, whose runs had their own cutoff and k-meshes, with no correction.", "check_against_measurements": {"summary": "Against measurements on amorphous metals, this method's mean error, and its root-mean-square error in a change, were: density 3% high and 9% (31 cases); Young's modulus 9% low and 17% (58 cases, and 2 with no value). Over amorphous materials of all sorts, they were 1% high and 2% for 50 bond lengths, and 1% high and 13% for 53 coordination numbers. No formation energy or thermal conductivity was compared. Magnetisations were compared almost only for alloys rich in Fe, Co and Ni. The spins start parallel, so a dilute alloy can keep a moment here and really be no ferromagnet, as Co₄₅Y₅₅ did, with 0.12 T. Moduli for which DFT relaxed the atoms under strain, as here, weren't compared with measurements. In those that were, a learned potential proposed how the atoms shift, which relaxes them less fully, and so gives stiffer values. So this record's method is probably further below measured moduli, on average, than that comparison shows.", "properties": {"density": {"bar": "missed, with an error in a change of 9%, against a bar of 5.5% and 80% for predicting no change", "least_change_taken_as_resolved": "10%"}, "Young's modulus": {"bar": "unchecked", "least_change_taken_as_resolved": "22%"}}}, "atoms_in_the_cell": {"N": 16, "Ti": 65, "Zn": 16}, "density_g_per_cm3": 5.173, "youngs_modulus_gpa": 121.036, "mean_coordination": 11.423, "mean_bond_length_angstrom": 2.739, "formation_energy_ev_per_atom": -0.6, "bulk_modulus_gpa": 126.683, "shear_modulus_gpa": 45.137, "failures": [], "structure_from_the_learned_potential": {"cubic_cell_side_angstrom": 11.19, "positions_angstrom": {"N": [[0.114, 10.837, 1.634], [8.636, 5.177, 0.441], [0.594, 3.404, 4.752], [0.257, 8.415, 8.492], [3.263, 2.504, 2.452], [3.553, 8.919, 10.446], [9.666, 5.998, 5.92], [7.358, 8.606, 4.618], [8.79, 4.579, 8.511], [8.66, 3.971, 2.772], [1.644, 10.75, 8.954], [6.804, 5.135, 6.184], [7.315, 2.66, 5.073], [2.445, 2.686, 8.049], [5.267, 10.782, 0.968], [7.711, 9.13, 0.502]], "Ti": [[7.245, 11.003, 1.153], [10.545, 7.753, 6.78], [3.744, 10.098, 8.768], [3.541, 1.997, 4.433], [8.403, 4.564, 4.823], [7.789, 9.826, 9.64], [1.776, 3.75, 3.08], [9.817, 9.602, 0.649], [0.877, 3.193, 9.378], [2.619, 10.253, 4.27], [1.749, 0.927, 2.304], [5.681, 3.82, 5.037], [3.407, 7.441, 3.916], [1.049, 6.536, 8.916], [1.502, 8.98, 10.079], [9.753, 0.856, 2.042], [9.532, 2.721, 9.016], [7.457, 3.271, 7.164], [5.232, 5.342, 7.489], [7.941, 10.484, 3.828], [5.423, 0.576, 10.285], [5.986, 1.025, 4.985], [10.513, 2.684, 6.3], [3.731, 7.307, 9.21], [8.958, 7.391, 4.635], [6.293, 6.752, 4.853], [4.325, 2.437, 7.173], [10.308, 3.001, 3.407], [4.814, 1.239, 2.139], [5.914, 8.649, 7.858], [6.216, 0.138, 7.573], [7.396, 2.442, 3.026], [8.098, 9.289, 6.517], [7.337, 1.683, 9.982], [3.036, 4.475, 8.956], [8.084, 6.201, 7.311], [4.757, 5.438, 11.076], [8.815, 1.297, 5.173], [3.024, 1.351, 9.47], [0.973, 1.355, 4.804], [0.019, 5.363, 4.761], [1.702, 9.193, 7.184], [3.187, 7.625, 0.812], [1.867, 5.246, 0.18], [3.349, 10.559, 0.438], [7.482, 4.63, 9.99], [10.854, 10.278, 3.598], [8.285, 7.161, 0.249], [10.011, 5.36, 2.049], [0.809, 0.332, 10.97], [9.694, 7.795, 9.313], [4.403, 4.369, 2.499], [7.23, 5.234, 2.07], [1.809, 3.624, 6.392], [5.602, 8.909, 11.17], [5.543, 9.409, 5.166], [1.464, 0.952, 7.48], [4.731, 9.583, 2.585], [1.382, 9.245, 1.896], [8.877, 3.153, 0.729], [7.418, 8.384, 2.467], [10.119, 5.175, 10.202], [10.693, 10.326, 8.75], [10.502, 4.91, 7.461], [3.115, 2.863, 0.42]], "Zn": [[3.927, 7.713, 6.506], [10.609, 10.623, 6.154], [6.05, 3.094, 0.687], [5.315, 6.957, 2.116], [0.311, 3.04, 0.853], [0.102, 7.249, 0.366], [10.264, 7.884, 2.561], [5.283, 3.218, 9.441], [1.879, 6.367, 6.463], [6.507, 6.92, 9.521], [3.76, 11.162, 6.383], [1.347, 6.415, 2.563], [8.754, 0.624, 7.739], [3.497, 5.069, 5.03], [9.478, 0.646, 10.588], [0.86, 8.087, 4.56]]}}, "structure_relaxed_by_dft": {"cubic_cell_side_angstrom": 11.204, "positions_angstrom": {"N": [[0.106, 10.858, 1.657], [8.659, 5.213, 0.48], [0.616, 3.376, 4.774], [0.232, 8.436, 8.534], [3.265, 2.506, 2.43], [3.571, 8.907, 10.424], [9.671, 5.995, 5.956], [7.402, 8.64, 4.604], [8.821, 4.59, 8.509], [8.686, 3.971, 2.764], [1.643, 10.711, 8.975], [6.787, 5.123, 6.168], [7.314, 2.685, 5.065], [2.424, 2.626, 8.087], [5.266, 10.788, 0.968], [7.704, 9.142, 0.512]], "Ti": [[7.264, 11.025, 1.195], [10.563, 7.786, 6.786], [3.766, 10.066, 8.736], [3.569, 1.937, 4.387], [8.432, 4.529, 4.814], [7.821, 9.858, 9.694], [1.797, 3.742, 3.081], [9.824, 9.604, 0.677], [0.86, 3.105, 9.432], [2.625, 10.219, 4.225], [1.745, 0.93, 2.294], [5.688, 3.833, 4.943], [3.462, 7.368, 3.904], [1.064, 6.578, 8.946], [1.509, 8.989, 10.114], [9.761, 0.863, 2.107], [9.552, 2.747, 9.074], [7.368, 3.259, 7.179], [5.177, 5.307, 7.44], [7.991, 10.554, 3.829], [5.453, 0.552, 10.29], [6.0, 1.059, 5.021], [10.506, 2.684, 6.314], [3.701, 7.292, 9.211], [8.974, 7.359, 4.645], [6.306, 6.764, 4.847], [4.275, 2.455, 7.146], [10.337, 2.985, 3.423], [4.822, 1.263, 2.096], [6.01, 8.595, 7.871], [6.203, 0.103, 7.539], [7.425, 2.426, 3.001], [8.185, 9.356, 6.502], [7.356, 1.753, 10.05], [2.982, 4.444, 8.99], [8.068, 6.162, 7.293], [4.742, 5.465, 11.047], [8.836, 1.344, 5.171], [3.065, 1.333, 9.517], [1.037, 1.354, 4.81], [0.024, 5.346, 4.785], [1.647, 9.216, 7.164], [3.224, 7.695, 0.841], [1.931, 5.329, 0.213], [3.352, 10.558, 0.397], [7.535, 4.629, 10.014], [10.932, 10.311, 3.638], [8.243, 7.179, 0.186], [10.004, 5.384, 2.111], [0.792, 0.31, 10.981], [9.655, 7.769, 9.263], [4.379, 4.406, 2.442], [7.236, 5.24, 2.074], [1.739, 3.618, 6.483], [5.619, 8.915, 11.169], [5.609, 9.452, 5.211], [1.442, 0.915, 7.523], [4.737, 9.59, 2.591], [1.367, 9.297, 1.82], [8.91, 3.154, 0.713], [7.444, 8.409, 2.483], [10.174, 5.193, 10.271], [10.651, 10.33, 8.777], [10.547, 4.942, 7.515], [3.109, 2.901, 0.409]], "Zn": [[3.904, 7.885, 6.512], [10.601, 10.708, 6.202], [6.029, 3.139, 0.684], [5.346, 6.992, 2.068], [0.316, 3.082, 0.892], [0.09, 7.266, 0.372], [10.319, 7.908, 2.601], [5.316, 3.24, 9.379], [1.923, 6.372, 6.491], [6.444, 6.852, 9.512], [3.747, 11.183, 6.34], [1.331, 6.434, 2.576], [8.719, 0.691, 7.76], [3.468, 4.991, 5.055], [9.458, 0.632, 10.641], [0.879, 8.065, 4.58]]}}, "run_times": ["tight r²SCAN relaxation in our DFT code, 5 runs (97 to 103 atoms): 27 to 180 s each on 16 vCPUs (AMD EPYC).", "r²SCAN relaxations in our DFT code at a strain of each sign, 22 runs (97 to 103 atoms): 55 to 270 s each on 16 vCPUs (AMD EPYC, Intel Xeon)."]}